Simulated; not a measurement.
{"series": "on α-cristobalite SiO₂(101) with 4.9 single silanols per nm²: first M(OEt)₄ binds at O–H and loses OEt as EtOH; and in this step the grafted group's OEt gives a hydrogen to the central atom and leaves", "what_changes": "the central atom M", "about": "These values are gathered from the members' own records, and the series may have further members that aren't given here. A pair of members is compared in the methods that have both. The methods disagree on it if two put it in opposite orders, each by more than any stated margin, and it's otherwise too close to tell if one is within that margin. Signs are counted likewise. A percentage is null where the mean size is within the margin. Agreement between methods doesn't show that they're right.", "quantities": [{"quantity": "the barrier from the lowest earlier minimum on the surface to the saddle, in eV", "methods_and_checks": [{"for": ["Hf"], "about": "Plane-wave PAW DFT on slabs in the DFT code, with no zero-point terms. A learned potential proposed the structures, r²SCAN+rVV10 converged them, and any other method is a single point on those. This sort of step hasn't been checked against measurements. Where 17 of our saddles' energies from the gas were set against experiments, mostly for small molecules on silicon and metals, r²SCAN+rVV10 was off by 0.38 eV on average (70% of their mean size), and too low in 16. On the same structures the error was 0.30 eV (55%) in rev-vdW-DF2, 0.28 eV (51%) in RPBE. RPBE has no dispersion term, so can put a state that dispersion binds, as it does a large adsorbed molecule, far too high. The methods' agreement is therefore also counted without it."}, {"for": ["Si"], "about": "Plane-wave PAW DFT on slabs in the DFT code, with no zero-point terms. A learned potential proposed the structures, r²SCAN+rVV10 converged them, and any other method is a single point on those. This sort of step hasn't been checked against measurements. Where 17 of our saddles' energies from the gas were set against experiments, mostly for small molecules on silicon and metals, r²SCAN+rVV10 was off by 0.38 eV on average (70% of their mean size), and too low in 16. On the same structures the error was 0.30 eV (55%) in rev-vdW-DF2, 0.28 eV (51%) in RPBE. RPBE has no dispersion term, so can put a state that dispersion binds, as it does a large adsorbed molecule, far too high. The methods' agreement is therefore also counted without it. A value “on a cluster” is a hybrid's on the slab, corrected to the named method on a cluster that is cut from it, and so isn't independent of that hybrid's."}], "members": [{"member": "Hf", "note": "Its own record lists a doubt. Its saddle is very loose, or another motion's.", "r²SCAN+rVV10": 2.01, "HSE06-D3(BJ)": 2.11, "rev-vdW-DF2": 1.95, "RPBE": 1.87, "ωB97M-V": 2.01}, {"member": "Si", "r²SCAN+rVV10": 3.2, "CCSD(T) on a cluster": 3.52, "HSE06-D3(BJ)": 3.32, "rev-vdW-DF2": 3.06, "RPBE": 3.0, "ωB97M-V": 3.41}], "agreement": {"margin": 0.03, "all methods but RPBE and CCSD(T) on a cluster": {"on_each_member's_sign": {"agree": 2, "disagree": 0}, "on_each_pair's_order": {"agree": 1, "disagree": 0}}, "all methods": {"on_each_member's_sign": {"agree": 2, "disagree": 0}, "on_each_pair's_order": {"agree": 1, "disagree": 0}}, "HSE06-D3(BJ) against r²SCAN+rVV10": {"on_each_member's_sign": {"agree": 2, "disagree": 0}, "on_each_pair's_order": {"agree": 1, "disagree": 0}, "mean_difference": 0.11, "mean_absolute_difference_as_percent_of_the_mean_size": 4.2, "mean_absolute_difference_in_changes_between_members_as_percent_of_their_mean_size": 1.7}, "rev-vdW-DF2 against r²SCAN+rVV10": {"on_each_member's_sign": {"agree": 2, "disagree": 0}, "on_each_pair's_order": {"agree": 1, "disagree": 0}, "mean_difference": -0.1, "mean_absolute_difference_as_percent_of_the_mean_size": 3.8, "mean_absolute_difference_in_changes_between_members_as_percent_of_their_mean_size": 6.7}, "ωB97M-V against r²SCAN+rVV10": {"on_each_member's_sign": {"agree": 2, "disagree": 0}, "on_each_pair's_order": {"agree": 1, "disagree": 0}, "mean_difference": 0.105, "mean_absolute_difference_as_percent_of_the_mean_size": 4.0, "mean_absolute_difference_in_changes_between_members_as_percent_of_their_mean_size": 17.6}, "RPBE against r²SCAN+rVV10": {"on_each_member's_sign": {"agree": 2, "disagree": 0}, "on_each_pair's_order": {"agree": 1, "disagree": 0}, "mean_difference": -0.17, "mean_absolute_difference_as_percent_of_the_mean_size": 6.5, "mean_absolute_difference_in_changes_between_members_as_percent_of_their_mean_size": 5.0}}}, {"quantity": "the largest rise on the whole way from the reactants to the products, any desorption included, in eV", "methods_and_checks": [{"for": ["Hf"], "about": "Plane-wave PAW DFT on slabs in the DFT code, with no zero-point terms. A learned potential proposed the structures, r²SCAN+rVV10 converged them, and any other method is a single point on those. This sort of step hasn't been checked against measurements. Where 17 of our saddles' energies from the gas were set against experiments, mostly for small molecules on silicon and metals, r²SCAN+rVV10 was off by 0.38 eV on average (70% of their mean size), and too low in 16. On the same structures the error was 0.30 eV (55%) in rev-vdW-DF2, 0.28 eV (51%) in RPBE. RPBE has no dispersion term, so can put a state that dispersion binds, as it does a large adsorbed molecule, far too high. The methods' agreement is therefore also counted without it."}, {"for": ["Si"], "about": "Plane-wave PAW DFT on slabs in the DFT code, with no zero-point terms. A learned potential proposed the structures, r²SCAN+rVV10 converged them, and any other method is a single point on those. This sort of step hasn't been checked against measurements. Where 17 of our saddles' energies from the gas were set against experiments, mostly for small molecules on silicon and metals, r²SCAN+rVV10 was off by 0.38 eV on average (70% of their mean size), and too low in 16. On the same structures the error was 0.30 eV (55%) in rev-vdW-DF2, 0.28 eV (51%) in RPBE. RPBE has no dispersion term, so can put a state that dispersion binds, as it does a large adsorbed molecule, far too high. The methods' agreement is therefore also counted without it. A value “on a cluster” is a hybrid's on the slab, corrected to the named method on a cluster that is cut from it, and so isn't independent of that hybrid's."}], "members": [{"member": "Hf", "note": "Its own record lists a doubt.", "r²SCAN+rVV10": 2.88, "HSE06-D3(BJ)": 2.83, "rev-vdW-DF2": 2.68, "RPBE": 2.0, "ωB97M-V": 2.78}, {"member": "Si", "r²SCAN+rVV10": 3.2, "CCSD(T) on a cluster": 3.52, "HSE06-D3(BJ)": 3.32, "rev-vdW-DF2": 3.06, "RPBE": 3.0, "ωB97M-V": 3.41}], "agreement": {"margin": 0.03, "all methods but RPBE and CCSD(T) on a cluster": {"on_each_member's_sign": {"agree": 2, "disagree": 0}, "on_each_pair's_order": {"agree": 1, "disagree": 0}}, "all methods": {"on_each_member's_sign": {"agree": 2, "disagree": 0}, "on_each_pair's_order": {"agree": 1, "disagree": 0}}, "HSE06-D3(BJ) against r²SCAN+rVV10": {"on_each_member's_sign": {"agree": 2, "disagree": 0}, "on_each_pair's_order": {"agree": 1, "disagree": 0}, "mean_difference": 0.035, "mean_absolute_difference_as_percent_of_the_mean_size": 2.8, "mean_absolute_difference_in_changes_between_members_as_percent_of_their_mean_size": 53.1}, "rev-vdW-DF2 against r²SCAN+rVV10": {"on_each_member's_sign": {"agree": 2, "disagree": 0}, "on_each_pair's_order": {"agree": 1, "disagree": 0}, "mean_difference": -0.17, "mean_absolute_difference_as_percent_of_the_mean_size": 5.6, "mean_absolute_difference_in_changes_between_members_as_percent_of_their_mean_size": 18.7}, "ωB97M-V against r²SCAN+rVV10": {"on_each_member's_sign": {"agree": 2, "disagree": 0}, "on_each_pair's_order": {"agree": 1, "disagree": 0}, "mean_difference": 0.055, "mean_absolute_difference_as_percent_of_the_mean_size": 5.1, "mean_absolute_difference_in_changes_between_members_as_percent_of_their_mean_size": 96.9}, "RPBE against r²SCAN+rVV10": {"on_each_member's_sign": {"agree": 2, "disagree": 0}, "on_each_pair's_order": {"agree": 1, "disagree": 0}, "mean_difference": -0.54, "mean_absolute_difference_as_percent_of_the_mean_size": 17.8, "mean_absolute_difference_in_changes_between_members_as_percent_of_their_mean_size": 212.5}}}, {"quantity": "the reaction energy, in eV", "methods_and_checks": [{"for": ["Hf"], "about": "Plane-wave PAW DFT on slabs in the DFT code, with no zero-point terms. A learned potential proposed the structures, r²SCAN+rVV10 converged them, and any other method is a single point on those. This sort of step hasn't been checked against measurements. Where 17 of our saddles' energies from the gas were set against experiments, mostly for small molecules on silicon and metals, r²SCAN+rVV10 was off by 0.38 eV on average (70% of their mean size), and too low in 16. On the same structures the error was 0.30 eV (55%) in rev-vdW-DF2, 0.28 eV (51%) in RPBE. RPBE has no dispersion term, so can put a state that dispersion binds, as it does a large adsorbed molecule, far too high. The methods' agreement is therefore also counted without it."}, {"for": ["Si"], "about": "Plane-wave PAW DFT on slabs in the DFT code, with no zero-point terms. A learned potential proposed the structures, r²SCAN+rVV10 converged them, and any other method is a single point on those. This sort of step hasn't been checked against measurements. Where 17 of our saddles' energies from the gas were set against experiments, mostly for small molecules on silicon and metals, r²SCAN+rVV10 was off by 0.38 eV on average (70% of their mean size), and too low in 16. On the same structures the error was 0.30 eV (55%) in rev-vdW-DF2, 0.28 eV (51%) in RPBE. RPBE has no dispersion term, so can put a state that dispersion binds, as it does a large adsorbed molecule, far too high. The methods' agreement is therefore also counted without it. A value “on a cluster” is a hybrid's on the slab, corrected to the named method on a cluster that is cut from it, and so isn't independent of that hybrid's."}], "members": [{"member": "Hf", "note": "Its own record lists a doubt.", "r²SCAN+rVV10": 2.88, "HSE06-D3(BJ)": 2.83, "rev-vdW-DF2": 2.68, "RPBE": 2.0, "ωB97M-V": 2.78}, {"member": "Si", "r²SCAN+rVV10": 2.34, "CCSD(T) on a cluster": 2.34, "HSE06-D3(BJ)": 2.33, "rev-vdW-DF2": 2.1, "RPBE": 1.4, "ωB97M-V": 2.33}], "agreement": {"margin": 0.03, "all methods but RPBE and CCSD(T) on a cluster": {"on_each_member's_sign": {"agree": 2, "disagree": 0}, "on_each_pair's_order": {"agree": 1, "disagree": 0}}, "all methods": {"on_each_member's_sign": {"agree": 2, "disagree": 0}, "on_each_pair's_order": {"agree": 1, "disagree": 0}}, "HSE06-D3(BJ) against r²SCAN+rVV10": {"on_each_member's_sign": {"agree": 2, "disagree": 0}, "on_each_pair's_order": {"agree": 1, "disagree": 0}, "mean_difference": -0.03, "mean_absolute_difference_as_percent_of_the_mean_size": 1.1, "mean_absolute_difference_in_changes_between_members_as_percent_of_their_mean_size": 7.4}, "rev-vdW-DF2 against r²SCAN+rVV10": {"on_each_member's_sign": {"agree": 2, "disagree": 0}, "on_each_pair's_order": {"agree": 1, "disagree": 0}, "mean_difference": -0.22, "mean_absolute_difference_as_percent_of_the_mean_size": 8.4, "mean_absolute_difference_in_changes_between_members_as_percent_of_their_mean_size": 7.4}, "ωB97M-V against r²SCAN+rVV10": {"on_each_member's_sign": {"agree": 2, "disagree": 0}, "on_each_pair's_order": {"agree": 1, "disagree": 0}, "mean_difference": -0.055, "mean_absolute_difference_as_percent_of_the_mean_size": 2.1, "mean_absolute_difference_in_changes_between_members_as_percent_of_their_mean_size": 16.7}, "RPBE against r²SCAN+rVV10": {"on_each_member's_sign": {"agree": 2, "disagree": 0}, "on_each_pair's_order": {"agree": 1, "disagree": 0}, "mean_difference": -0.91, "mean_absolute_difference_as_percent_of_the_mean_size": 34.9, "mean_absolute_difference_in_changes_between_members_as_percent_of_their_mean_size": 11.1}}}]}